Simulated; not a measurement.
{"case": "C in place of Si at the interface of ZrSi₂(010) on Si(001)", "method": "The results below are calculated by density functional theory, and not measured. Each follows the name of its functional. The learned potential PET-MAD relaxed 237 starting structures. From its lowest and undistorted sites, r²SCAN in our DFT code (PAW, 500 eV, Gaussian smearing of 0.1 eV) relaxed 14 to 0.02 eV/Å on a shifted 3×3 k-mesh, and gave the listed sites' values on 6×6. The slab has a dipole correction. Its two ends are held, at the distance that PET-MAD's relaxation or else the clean cell gave, unless r²SCAN's stress across it was over 0.3 GPa and so reset that. HSE06, also in our DFT code, ran on the whole cell at r²SCAN's structures. Its value is its difference from r²SCAN on 4×4, added to r²SCAN's. Taking that on 3×3 instead moves the energies and shifts that are given by up to 0.02 eV. For 5 of HSE06's sites our DFT code warned that a state with a gap or unpaired electrons might lie lower, which wasn't pursued. Band edges are the bulk crystal's in the same functional, placed in the cell by the potential at its atoms. For the lower density, only each region's lowest site, and any undistorted rival of a distorted one, were relaxed again by r²SCAN in a wider cell, with spin where they had it and values on 2×2. The meshes leave a change of under about 0.03 eV between the densities unresolved. A site has spin only where a moment is given. Nothing has spin–orbit coupling.", "check_against_measurements": "This method failed its check against measurements: r²SCAN missed 14 segregation and partition energies at silicides and germanides by 0.46 eV (root mean square), against 0.28 eV for guessing zero, though nearly all of those rest on one study each and about half weren't at equilibrium. Its shifts at the lowest site missed 22 measured changes in the effective barrier, mostly at unknown densities of dopant, by 0.26 eV, against 0.29 eV for guessing no change, and had the right sign for only 11 of the 15 that were 0.1 eV or more. No measurement tested the segregation energy from the semiconductor's interior, which site is lowest, the barriers themselves, or any value in HSE06 or at the lower density.", "numerical_checks": "In 24 cases at contacts, r²SCAN single points in VASP came within 0.08 eV of our DFT code's for one segregation energy each and any shift, and a finer k-mesh moved those by up to 0.04 eV. A longer search found no lower site for that energy but for a form of Se in Si that only a dense sheet can take. A slab thinner by a fifth moved four dopants' energies at one contact by up to 0.07 eV from the semiconductor's interior and 0.13 eV from the metal's.", "limits": "This is one ordered interface at 0 K, with one dopant atom in each cell. It has no steps, dislocations, vacancies, clusters or second phases, which can dominate a real sample, and nothing tests whether so much of the dopant would dissolve.", "interface": "Calculated figures here are r²SCAN's, unless another method is named. ZrSi₂ (C49, space group Cmcm, with a = 3.69, b = 14.86 and c = 3.67 Å before straining) is laid with its (010) face on Si(001), and its [1 0 0] direction along the semiconductor's [1 1 0]. The semiconductor has r²SCAN's own lattice, and the contact is strained to fit it, by +4.4% along that direction and +5.0% across it. That leaves it under a mean tension of 7.8 GPa, which a relaxed film lacks. That stress lowers a dopant's energy inside the contact by about 0.24 eV for each 5 Å³ that it adds, and does the opposite for one that shrinks the crystal. This orientation was picked because it fits a small cell, and needn't be the one in which a real film grows. The Si ends in a plane of 4 Si, with 2 bonds between those atoms. The next plane has 4 Zr, and the one over it 4 Si. The bonds from the semiconductor to the contact, up to 1.2 times the sum of the covalent radii, are 12 Si–Zr of 2.77 to 3.00 Å. The slab has 30 Å of the semiconductor under 15 Å of the contact. The contact's far face is held on the strained crystal's sites, and is bare. Hydrogen closes every bond of the semiconductor's far face. The learned potential PET-MAD searched over where each crystal ends and how the two lie, with single atoms of Zr and Si added or removed, and r²SCAN relaxed 10 of its lowest structures. The lowest of those was taken. Short anneals with that potential then found no lower arrangement of the same atoms. The search may have missed a lower structure, and kept only abrupt ones, so any mixing or further reaction of the two crystals is left out. The structure wasn't compared with a measured one.", "definitions": "The segregation energy is that of the cell with C on the lowest site found at the interface, less that with it on the lowest found in one side's interior, both in place of Si. It is negative where the dopant prefers the interface, which reaches from about 3.8 Å under the boundary to 4.7 Å over it. The boundary is the height at which Si, below, meets ZrSi₂. The energies in sites count from that lowest site at the interface. Every cell is neutral and has one dopant, so in an interior too the dopants form a sheet. Its carriers can pass to the other side, 1 to 2 nm away, so that reference isn't a bulk crystal's at a set Fermi level. The shift is the doped cell's barrier for electrons less the clean cell's, from the electrostatic potential at the deep atoms of each side, so that it includes any band bending in the first 1 to 2 nm. The barrier for holes changes by as much the other way. A barrier lies between the Fermi level and a band edge of bulk Si, and is negative where the Fermi level is in that band. C was also tried in place of Zr or as an interstitial, with DFT only where the potential put that near the lowest. Sites that replace different atoms are compared at the chemical potentials that the crystals Si and ZrSi₂ set.", "warnings": ["In r²SCAN the fit leaves ZrSi₂ under a mean tension of 7.8 GPa, which can move a misfitting dopant's energy there by tenths of an eV from a relaxed film's.", "Some of these results are doubtful; see the notes after them."], "dopant_density_in_1e14_per_cm2": 1.69, "segregation_energy_eV": {"from the interior of Si": {"r2SCAN": -0.25, "HSE06": -0.14}, "from the interior of ZrSi₂": {"r2SCAN": -1.37, "HSE06": -1.51}}, "electron_barrier_shift_eV": {"r2SCAN": 0.12, "HSE06": 0.13}, "lowest_site_at_the_interface": {"relaxed_in": "r2SCAN", "place": "the first atomic layer of Si", "sort": "in place of Si", "height_over_the_boundary_A": -1.2, "neighbours": "3 Si at 1.92 to 1.96 Å and 2 Zr at 2.63 Å", "replaces_atom": 88, "largest_move_of_another_atom_A": 0.6}, "partition_energy_eV": {"inside ZrSi₂ less inside Si": {"r2SCAN": 1.12, "HSE06": 1.37}}, "barriers_eV": {"r2SCAN": {"clean": {"for electrons": 0.24, "for holes": 0.54}, "doped": {"for electrons": 0.36, "for holes": 0.42}}, "HSE06": {"clean": {"for electrons": 0.38, "for holes": 0.77}, "doped": {"for electrons": 0.51, "for holes": 0.64}}}, "at_a_lower_density_in_r2SCAN": {"dopant_density_in_1e14_per_cm2": 0.42, "segregation_energy_eV": {"from the interior of Si": -0.25, "from the interior of ZrSi₂": -1.19}, "electron_barrier_shift_eV": 0.03, "neighbours_at_the_interface": "3 Si at 1.93 to 1.94 Å and 2 Zr at 2.67 Å"}, "over_all_sorts_of_site_in_r2SCAN": {"lowest_sort": {"at the interface": "as an interstitial", "inside Si": "in place of Si", "inside ZrSi₂": "as an interstitial"}, "segregation_energy_eV": {"from the interior of Si": -0.44, "from the interior of ZrSi₂": -0.6}, "electron_barrier_shift_eV": 0.01}, "sites": [{"relaxed_in": "r2SCAN", "place": "the interior of Si", "sort": "in place of Si", "height_over_the_boundary_A": -15.8, "neighbours": "4 Si at 2.03 Å", "replaces_atom": 44, "counts_as_the_interface": false, "energy_eV": {"r2SCAN": 0.25, "HSE06": 0.14}}, {"relaxed_in": "r2SCAN", "place": "the seventh atomic layer of Si", "sort": "in place of Si", "height_over_the_boundary_A": -9.0, "neighbours": "4 Si at 2.02 to 2.03 Å", "replaces_atom": 49, "counts_as_the_interface": false, "energy_eV": {"r2SCAN": 0.26}}, {"relaxed_in": "r2SCAN", "place": "the third atomic layer of Si", "sort": "in place of Si", "height_over_the_boundary_A": -3.6, "neighbours": "4 Si at 1.99 to 2.05 Å", "replaces_atom": 86, "counts_as_the_interface": true, "energy_eV": {"r2SCAN": 0.28, "HSE06": 0.17}, "electron_barrier_shift_eV": {"r2SCAN": 0.07, "HSE06": 0.08}}, {"relaxed_in": "r2SCAN", "place": "the second atomic layer of Si", "sort": "in place of Si", "height_over_the_boundary_A": -2.2, "neighbours": "4 Si at 2.02 to 2.07 Å and 1 Zr at 2.93 Å", "replaces_atom": 87, "counts_as_the_interface": true, "energy_eV": {"r2SCAN": 0.5}, "electron_barrier_shift_eV": {"r2SCAN": 0.05}}, {"relaxed_in": "r2SCAN", "place": "the first atomic layer of Si", "sort": "in place of Si", "height_over_the_boundary_A": -1.2, "neighbours": "3 Si at 1.92 to 1.96 Å and 2 Zr at 2.63 Å", "replaces_atom": 88, "largest_move_of_another_atom_A": 0.6, "counts_as_the_interface": true, "energy_eV": {"r2SCAN": 0.0, "HSE06": 0.0}, "electron_barrier_shift_eV": {"r2SCAN": 0.12, "HSE06": 0.13}}, {"relaxed_in": "r2SCAN", "place": "the interface", "sort": "as an interstitial", "height_over_the_boundary_A": 3.9, "neighbours": "3 Si at 1.88 to 1.96 Å and 2 Zr at 2.18 Å", "counts_as_the_interface": true, "energy_eV": {"r2SCAN": -0.19, "HSE06": -0.45}, "electron_barrier_shift_eV": {"r2SCAN": 0.01, "HSE06": 0.0}}, {"relaxed_in": "r2SCAN", "place": "the interior of ZrSi₂", "sort": "as an interstitial", "height_over_the_boundary_A": 7.7, "neighbours": "3 Si at 1.91 to 1.98 Å and 2 Zr at 2.21 Å", "counts_as_the_interface": false, "energy_eV": {"r2SCAN": 0.41}}, {"relaxed_in": "r2SCAN", "place": "the interior of ZrSi₂", "sort": "in place of Si", "height_over_the_boundary_A": 9.2, "neighbours": "2 Si at 1.89 to 2.01 Å and 4 Zr at 2.55 to 2.56 Å", "replaces_atom": 126, "moved_off_that_site_A": 0.8, "counts_as_the_interface": false, "energy_eV": {"r2SCAN": 1.37, "HSE06": 1.51}}, {"relaxed_in": "r2SCAN", "place": "the interior of ZrSi₂", "sort": "as an interstitial", "height_over_the_boundary_A": 11.0, "neighbours": "3 Si at 1.91 to 1.97 Å and 2 Zr at 2.21 Å", "counts_as_the_interface": false, "energy_eV": {"r2SCAN": 0.43}}], "change_in_an_electrons_potential_energy": {"about": "In r²SCAN, with the dopant on that lowest site: the median over the other atoms in slices of 4 Å, against the deep atoms of Si.", "height_over_the_boundary_A": [-29, -26, -23, -19, -14, -10, -6, -2, 2, 6, 10, 14], "eV": [0.0, 0.0, 0.0, 0.0, 0.0, 0.0, 0.0, -0.05, -0.15, -0.12, -0.13, -0.12]}, "structures": {"about": "Cartesian positions in Å, both relaxed in r²SCAN. The doped one has the lowest site at the interface, and began from PET-MAD's relaxed structure. Atoms count from 1.", "cell": [[7.6993, 0.0, 0.0], [0.0, 7.6993, 0.0], [0.0, 0.0, 60.8054]], "boundary_z": 38.57, "held_atoms": [1, 2, 9, 10, 17, 18, 25, 26, 33, 34, 35, 36, 37, 38, 39, 40, 128, 129, 136, 137, 144, 145, 152, 153], "clean": ["Si 1.608 5.773 7.873", "Si 1.956 7.698 9.158", "Si 3.877 3.849 10.517", "Si 3.840 5.773 11.877", "Si 5.765 1.923 13.238", "Si 5.768 3.848 14.598", "Si 7.693 7.697 15.959", "Si 7.693 1.923 17.320", "Si 1.609 1.923 7.872", "Si 1.956 3.848 9.158", "Si 3.877 7.698 10.517", "Si 3.840 1.924 11.877", "Si 5.765 5.773 13.238", "Si 5.768 7.697 14.598", "Si 7.693 3.848 15.959", "Si 7.693 5.772 17.321", "Si 5.459 5.773 7.872", "Si 5.806 7.698 9.158", "Si 0.027 3.849 10.517", "Si 7.690 5.773 11.877", "Si 1.916 1.923 13.238", "Si 1.918 3.848 14.598", "Si 3.843 7.697 15.959", "Si 3.843 1.923 17.321", "Si 5.458 1.924 7.873", "Si 5.806 3.848 9.158", "Si 0.027 7.698 10.517", "Si 7.690 1.924 11.877", "Si 1.916 5.773 13.238", "Si 1.918 7.697 14.598", "Si 3.843 3.847 15.959", "Si 3.843 5.772 17.320", "H 0.135 5.773 7.671", "H 2.174 5.774 6.500", "H 2.177 1.924 6.500", "H 0.136 1.924 7.668", "H 6.028 5.773 6.500", "H 3.986 5.773 7.667", "H 3.985 1.924 7.669", "H 6.026 1.924 6.500", "Si 1.919 5.772 18.682", "Si 1.919 7.697 20.043", "Si 3.844 3.847 21.404", "Si 3.844 5.772 22.765", "Si 5.770 1.922 24.127", "Si 5.769 3.847 25.488", "Si 7.693 7.694 26.850", "Si 7.693 1.922 28.205", "Si 1.926 5.772 29.571", "Si 1.919 7.696 30.932", "Si 3.844 3.822 32.292", "Si 1.918 1.923 18.682", "Si 1.919 3.847 20.043", "Si 3.844 7.697 21.404", "Si 3.844 1.923 22.767", "Si 5.768 5.772 24.127", "Si 5.769 7.697 25.488", "Si 7.693 3.850 26.849", "Si 7.693 5.772 28.217", "Si 1.912 1.922 29.572", "Si 1.919 3.847 30.932", "Si 3.844 0.021 32.293", "Si 5.768 5.772 18.682", "Si 5.768 7.697 20.043", "Si 7.693 3.848 21.404", "Si 7.693 5.772 22.767", "Si 1.918 1.922 24.127", "Si 1.919 3.847 25.488", "Si 3.844 7.700 26.849", "Si 3.844 1.922 28.217", "Si 5.762 5.772 29.572", "Si 5.769 7.696 30.932", "Si 7.694 3.871 32.293", "Si 5.768 1.923 18.682", "Si 5.768 3.848 20.043", "Si 7.693 7.697 21.404", "Si 7.693 1.923 22.765", "Si 1.920 5.772 24.127", "Si 1.919 7.697 25.488", "Si 3.844 3.844 26.850", "Si 3.844 5.772 28.205", "Si 5.776 1.922 29.571", "Si 5.769 3.847 30.932", "Si 7.694 7.672 32.292", "Si 3.846 5.771 33.603", "Si 5.832 1.922 35.013", "Si 5.769 3.846 36.374", "Si 7.694 6.934 37.531", "Si 3.845 1.922 33.701", "Si 5.709 5.771 35.013", "Si 5.768 7.696 36.374", "Si 7.694 4.610 37.532", "Zr 1.920 3.845 39.361", "Si 7.693 1.921 39.808", "Zr 7.693 7.694 42.232", "Si 1.890 1.920 41.453", "Si 7.692 1.920 44.322", "Si 1.919 7.695 44.311", "Zr 1.919 7.695 39.361", "Zr 7.693 3.845 42.232", "Si 1.948 5.770 41.453", "Si 7.692 5.770 44.314", "Si 1.918 3.845 44.311", "Si 7.694 5.770 39.954", "Si 7.695 1.922 33.603", "Si 1.982 5.771 35.013", "Si 1.919 7.696 36.374", "Si 3.844 3.084 37.531", "Si 7.695 5.771 33.701", "Si 1.859 1.922 35.013", "Si 1.919 3.847 36.374", "Si 3.844 0.760 37.532", "Zr 5.769 7.695 39.361", "Si 3.844 5.770 39.808", "Zr 3.843 3.845 42.232", "Si 5.739 5.770 41.453", "Si 3.843 5.770 44.322", "Si 5.768 3.846 44.311", "Zr 5.769 3.845 39.361", "Zr 3.843 7.695 42.232", "Si 5.797 1.920 41.453", "Si 3.843 1.920 44.314", "Si 5.768 7.695 44.311", "Si 3.844 1.920 39.954", "Zr 5.767 1.920 46.422", "Si 3.842 7.695 47.153", "Zr 3.842 5.769 49.407", "Zr 5.765 7.694 53.574", "Si 3.841 5.769 54.305", "Si 5.767 7.694 48.698", "Si 3.841 7.695 51.519", "Si 5.766 5.769 51.524", "Zr 5.768 5.770 46.422", "Si 3.842 3.845 47.153", "Zr 3.842 1.920 49.408", "Zr 5.765 3.844 53.574", "Si 3.841 1.919 54.305", "Si 5.767 3.844 48.699", "Si 3.841 3.843 51.519", "Si 5.768 1.919 51.524", "Zr 1.918 1.920 46.422", "Si 7.692 7.694 47.153", "Zr 7.692 5.769 49.408", "Zr 1.916 7.694 53.574", "Si 7.690 5.769 54.305", "Si 1.917 7.694 48.699", "Si 7.690 7.693 51.519", "Si 1.918 5.769 51.524", "Zr 1.917 5.770 46.422", "Si 7.692 3.845 47.153", "Zr 7.692 1.920 49.407", "Zr 1.916 3.844 53.574", "Si 7.690 1.919 54.305", "Si 1.917 3.844 48.698", "Si 7.690 3.845 51.519", "Si 1.916 1.919 51.524"], "doped": ["Si 1.608 5.773 7.937", "Si 1.956 7.698 9.222", "Si 3.877 3.851 10.582", "Si 3.840 5.777 11.942", "Si 5.765 1.929 13.303", "Si 5.767 3.854 14.664", "Si 7.692 7.706 16.026", "Si 7.692 1.932 17.387", "Si 1.609 1.923 7.937", "Si 1.956 3.848 9.222", "Si 3.877 7.701 10.582", "Si 3.840 1.927 11.942", "Si 5.765 5.778 13.303", "Si 5.767 7.704 14.664", "Si 7.692 3.856 16.026", "Si 7.691 5.782 17.388", "Si 5.459 5.773 7.936", "Si 5.806 7.698 9.222", "Si 0.027 3.851 10.582", "Si 7.689 5.777 11.942", "Si 1.915 1.929 13.303", "Si 1.917 3.854 14.664", "Si 3.842 7.706 16.025", "Si 3.842 1.932 17.387", "Si 5.458 1.924 7.937", "Si 5.806 3.848 9.222", "Si 0.027 7.701 10.582", "Si 7.689 1.927 11.942", "Si 1.915 5.778 13.303", "Si 1.917 7.704 14.664", "Si 3.842 3.856 16.025", "Si 3.842 5.782 17.387", "H 0.135 5.773 7.735", "H 2.174 5.774 6.564", "H 2.177 1.924 6.564", "H 0.136 1.924 7.733", "H 6.028 5.773 6.564", "H 3.986 5.773 7.731", "H 3.985 1.924 7.733", "H 6.026 1.924 6.565", "Si 1.918 5.784 18.749", "Si 1.917 7.710 20.111", "Si 3.841 3.861 21.475", "Si 3.841 5.788 22.835", "Si 5.769 1.940 24.198", "Si 5.768 3.867 25.558", "Si 7.690 7.712 26.929", "Si 7.689 1.946 28.281", "Si 1.934 5.796 29.650", "Si 1.926 7.729 31.003", "Si 3.840 3.833 32.412", "Si 1.917 1.934 18.749", "Si 1.918 3.860 20.111", "Si 3.841 7.712 21.474", "Si 3.841 1.937 22.839", "Si 5.767 5.790 24.195", "Si 5.769 7.714 25.558", "Si 7.690 3.873 26.926", "Si 7.690 5.791 28.303", "Si 1.918 1.947 29.637", "Si 1.937 3.865 31.005", "Si 3.840 0.061 32.386", "Si 5.766 5.784 18.749", "Si 5.766 7.710 20.111", "Si 7.691 3.862 21.471", "Si 7.691 5.787 22.832", "Si 1.912 1.940 24.198", "Si 1.913 3.867 25.558", "Si 3.840 7.719 26.912", "Si 3.840 1.943 28.273", "Si 5.747 5.796 29.650", "Si 5.754 7.729 31.004", "Si 7.690 3.892 32.320", "Si 5.766 1.934 18.749", "Si 5.766 3.859 20.111", "Si 7.691 7.712 21.471", "Si 7.691 1.938 22.832", "Si 1.915 5.790 24.195", "Si 1.911 7.714 25.558", "Si 3.840 3.868 26.915", "Si 3.840 5.796 28.270", "Si 5.761 1.947 29.637", "Si 5.743 3.865 31.005", "Si 7.690 7.713 32.343", "Si 3.840 5.812 33.694", "Si 5.881 1.974 35.130", "Si 5.881 3.941 36.478", "C 7.691 7.157 37.376", "Si 3.840 1.930 33.853", "Si 5.740 5.811 35.054", "Si 6.059 7.690 36.432", "Si 7.690 5.273 37.756", "Zr 1.917 3.884 39.311", "Si 7.691 1.948 39.803", "Zr 7.691 7.693 42.220", "Si 1.921 1.895 41.349", "Si 7.691 1.890 44.313", "Si 1.920 7.686 44.297", "Zr 1.793 7.599 39.239", "Zr 7.691 3.815 42.230", "Si 1.986 5.752 41.475", "Si 7.691 5.760 44.301", "Si 1.920 3.829 44.297", "Si 7.691 5.686 40.153", "Si 7.690 1.968 33.650", "Si 1.941 5.810 35.054", "Si 1.622 7.689 36.433", "Si 3.841 3.170 37.424", "Si 7.690 5.789 33.708", "Si 1.799 1.974 35.131", "Si 1.800 3.941 36.478", "Si 3.841 0.772 37.441", "Zr 5.889 7.599 39.238", "Si 3.841 5.779 39.773", "Zr 3.841 3.817 42.209", "Si 5.697 5.752 41.474", "Si 3.841 5.753 44.293", "Si 5.763 3.828 44.297", "Zr 5.764 3.884 39.311", "Zr 3.842 7.691 42.206", "Si 5.762 1.895 41.349", "Si 3.841 1.902 44.299", "Si 5.763 7.686 44.297", "Si 3.841 1.835 39.755", "Zr 5.764 1.907 46.412", "Si 3.841 7.682 47.148", "Zr 3.841 5.761 49.406", "Zr 5.765 7.694 53.574", "Si 3.841 5.769 54.305", "Si 5.767 7.685 48.693", "Si 3.841 7.689 51.517", "Si 5.764 5.768 51.522", "Zr 5.765 5.759 46.407", "Si 3.841 3.835 47.147", "Zr 3.841 1.912 49.405", "Zr 5.765 3.844 53.574", "Si 3.841 1.919 54.305", "Si 5.767 3.837 48.691", "Si 3.841 3.837 51.517", "Si 5.767 1.917 51.522", "Zr 1.918 1.907 46.412", "Si 7.691 7.682 47.148", "Zr 7.691 5.763 49.408", "Zr 1.916 7.694 53.574", "Si 7.690 5.769 54.305", "Si 1.915 7.685 48.693", "Si 7.690 7.688 51.517", "Si 1.917 5.768 51.522", "Zr 1.917 5.759 46.407", "Si 7.691 3.835 47.145", "Zr 7.691 1.911 49.407", "Zr 1.916 3.844 53.574", "Si 7.690 1.919 54.305", "Si 1.915 3.837 48.691", "Si 7.690 3.841 51.517", "Si 1.914 1.917 51.522"]}, "notes_on_the_results": {"warnings": ["At the interface r²SCAN puts C 0.19 eV lower as an interstitial, so the main values aren't those of its lowest site.", "Inside ZrSi₂, r²SCAN puts C 0.96 eV lower as an interstitial, so the main value from there isn't counted from its lowest site.", "In r²SCAN the segregation energy from ZrSi₂ changes by +0.18 eV at the lower density, so the main value isn't a lone dopant's."]}, "run_times": ["r²SCAN relaxation in our DFT code, 18 runs (156 to 157 atoms): 149 to 314 s each on 16 vCPUs (AMD EPYC).", "search of the dopant's sites with the learned potential PET-MAD (156 atoms): 413 s on 16 vCPUs (Intel Xeon).", "r²SCAN single point in our DFT code, 26 runs (2 to 157 atoms): 3 to 421 s each on 16 vCPUs (AMD EPYC).", "HSE06 single point in our DFT code, 12 runs (156 to 157 atoms): 237 to 431 s each on 32 vCPUs (AMD EPYC).", "HSE06 single point in our DFT code (2 atoms): 7 s on 16 vCPUs (AMD EPYC).", "r²SCAN relaxation in our DFT code, 5 runs (624 atoms): 874 to 1,382 s each on 60 vCPUs (Intel Xeon).", "run in our DFT code that needed a larger machine, 4 runs (624 atoms): 524 to 1,180 s each on 60 vCPUs (AMD EPYC, Intel Xeon).", "r²SCAN single point in our DFT code, 4 runs (624 atoms): 408 to 717 s each on 32 vCPUs (AMD EPYC).", "run in our DFT code that needed a larger machine (624 atoms): 591 s on 32 vCPUs (AMD EPYC).", "r²SCAN single point in our DFT code (624 atoms): 388 s on 60 vCPUs (Intel Xeon).", "r²SCAN band edges of a bulk crystal in our DFT code, 2 runs (2 atoms): 5 s each on 16 vCPUs (AMD EPYC).", "HSE06 band edges of a bulk crystal in our DFT code (2 atoms): 7 s on 16 vCPUs (AMD EPYC)."]}